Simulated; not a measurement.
{"formula": "LaSc5Zn4", "space_group": "P4/mmm", "property": "electric field gradients and quadrupole couplings", "method": {"name": "r²SCAN", "program": "dft", "known_error": "In our tests on 74 crystals, 83 quadrupole couplings of various elements lay typically 10% from the measured ones, and within 25% four times in five, though small ones can be far off."}, "notes": ["The gradients are for atoms at rest. Vzz is the tensor's principal value of largest size. A coupling is the size of eQVzz/h, for the isotope's tabulated quadrupole moment Q (Stone, IAEA, INDC(NDS)-0833, 2021). A site's number counts its element's sites in the structure's order."], "caution": "Some of these results are doubtful; see the notes after them.", "values": {"sites": {"La": {"Vzz_1e21_V_per_m2": -16.3, "asymmetry": 0.0, "isotope": "139La", "quadrupole_coupling_size_MHz": 81.0, "highest_NQR_line_MHz": 17.4}, "Sc1": {"Vzz_1e21_V_per_m2": -0.05, "asymmetry": 0.0, "Vzz_axis": "along c", "isotope": "45Sc", "quadrupole_coupling_size_MHz": 0.288, "highest_NQR_line_MHz": 0.062}, "Sc2": {"Vzz_1e21_V_per_m2": -0.02}, "Sc3": {"Vzz_1e21_V_per_m2": 0.16, "asymmetry": 0.0, "Vzz_axis": "along c", "isotope": "45Sc", "quadrupole_coupling_size_MHz": 0.865, "highest_NQR_line_MHz": 0.185}, "Zn1": {"Vzz_1e21_V_per_m2": -0.37, "asymmetry": 0.0, "isotope": "67Zn", "quadrupole_coupling_size_MHz": 1.09, "highest_NQR_line_MHz": 0.327}, "Zn2": {"Vzz_1e21_V_per_m2": -0.18, "asymmetry": 0.0, "isotope": "67Zn", "quadrupole_coupling_size_MHz": 0.536, "highest_NQR_line_MHz": 0.161}}}, "structure": {"cell": {"a": 3.35, "c": 18.63}, "sites": [["La", "1a", 0, 0, 0], ["Sc", "1d", 0.5, 0.5, 0.5], ["Sc", "2h", 0.5, 0.5, 0.1457], ["Sc", "2h", 0.5, 0.5, 0.3223], ["Zn", "2g", 0, 0, 0.2327], ["Zn", "2g", 0, 0, 0.4105]], "relaxed_in": "r²SCAN", "starting_structure": "a calculated one from the Alexandria database"}, "ground_state": {"method": "r²SCAN", "program": "dft", "energy_above_hull_meV_per_atom": 32, "magnetic_order": "none"}, "notes_on_the_results": {"notes": ["At Sc2, a coarser mesh of k-points changes the gradient by 28%.", "At Sc3, a coarser mesh of k-points changes the gradient by 9%.", "At La, Zn1 and Zn2, a coarser mesh of k-points may change the gradient by up to a quarter, or by 0.04 × 10²¹ V/m² where it is small.", "At Sc2 the asymmetry comes out as 0.00, with Vzz along c, and 45Sc's coupling and highest NQR line as 0.1 and 0.021 MHz. Only Vzz is given as a value, and it shows only that the gradient is near zero, since in a metal so small a one may be mostly the k-mesh's noise."]}, "run_times": {"this_property": ["r²SCAN single point with electric field gradients (10 atoms, 1,944 k-points): 22 s on 16 vCPUs (AMD EPYC).", "r²SCAN single point with electric field gradients (10 atoms, 900 k-points): 34 s on 4 vCPUs (AMD EPYC).", "Together these used 8.1 vCPU-minutes."]}}